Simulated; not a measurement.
{"series": "Knocking atoms off bare W(110), then modified (added Cl: 3 in the cell, or 3.5 per nm²), along the normal", "what_changes": "the kicked atoms", "about": "These values are gathered from the members' own records, and the series may have further members that aren't given here. A pair of members is compared in the methods that have both. The methods disagree on it if two put it in opposite orders, each by more than any stated margin, and it's otherwise too close to tell if one is within that margin. Signs are counted likewise. A percentage is null where the mean size is within the margin. Agreement between methods doesn't show that they're right.", "quantities": [{"quantity": "the least kick that takes it off, in eV", "methods_and_checks": ["Molecular dynamics in r²SCAN in VASP, on few k-points, with each threshold found to within 3%. Where surfaces are compared, each has one site, chosen for its few bonds to the host, and beside a foreign atom if any is. It needn't be the easiest site. A group's atoms all get the same velocity, and the threshold for a recoil of just one of them could be quite different. A sample was searched again in other functionals. Three thresholds in r²SCAN were checked against electron-beam damage. A threshold's largest part is the energy to free an atom, which was checked by 24 elements' cohesive energies, without zero-point or spin–orbit terms. In r²SCAN those are a mean of 0.36 eV (6%) off, and the differences between elements 0.51 eV (25%), of which 94% have the right sign. The three thresholds meet the marks that were set beforehand, but those differences miss theirs, of 20%, so a comparison between elemental solids is rough."], "members": [{"member": "Cl from atom 60, with 3 bonds to W", "r²SCAN": 4.36}, {"member": "WCl from atom 56, with 12 bonds to W", "r²SCAN": 12.1}]}, {"quantity": "the frozen removal energy, in eV", "methods_and_checks": ["In VASP, on few k-points. The energy to take the kicked atoms far away with every atom frozen, theirs and the slab's, as single points on the r²SCAN structure. The slab and the free atoms are each neutral, and each the lowest that a few starting spins led to. The other methods start from r²SCAN's electronic states, and only rVV10 has long-range dispersion. Nothing relaxes, so it's more than a desorption energy. It can't be measured."], "members": [{"member": "Cl from atom 60, with 3 bonds to W", "r²SCAN": 4.28, "r²SCAN+rVV10": 4.47, "PBEsol": 4.64, "RPBE": 3.77}, {"member": "WCl from atom 56, with 12 bonds to W", "r²SCAN": 10.87, "r²SCAN+rVV10": 11.43, "PBEsol": 12.17, "RPBE": 9.72}], "agreement": {"margin": 0.1, "all methods": {"on_each_member's_sign": {"agree": 2, "disagree": 0}, "on_each_pair's_order": {"agree": 1, "disagree": 0}}, "r²SCAN+rVV10 against r²SCAN": {"on_each_member's_sign": {"agree": 2, "disagree": 0}, "on_each_pair's_order": {"agree": 1, "disagree": 0}, "mean_difference": 0.375, "mean_absolute_difference_as_percent_of_the_mean_size": 5.0, "mean_absolute_difference_in_changes_between_members_as_percent_of_their_mean_size": 5.6}, "PBEsol against r²SCAN": {"on_each_member's_sign": {"agree": 2, "disagree": 0}, "on_each_pair's_order": {"agree": 1, "disagree": 0}, "mean_difference": 0.83, "mean_absolute_difference_as_percent_of_the_mean_size": 11.0, "mean_absolute_difference_in_changes_between_members_as_percent_of_their_mean_size": 14.3}, "RPBE against r²SCAN": {"on_each_member's_sign": {"agree": 2, "disagree": 0}, "on_each_pair's_order": {"agree": 1, "disagree": 0}, "mean_difference": -0.83, "mean_absolute_difference_as_percent_of_the_mean_size": 11.0, "mean_absolute_difference_in_changes_between_members_as_percent_of_their_mean_size": 9.7}}}]}